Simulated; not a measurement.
{"formula": "Ga2Se5", "space_group": "C2/m", "property": "electronic permittivity and Born charges", "method": {"name": "HSE06 perturbation theory, with the ions held, on the structure from r²SCAN+rVV10", "program": "dft", "known_error": "In our tests of HSE06 on 19 crystals without moments, the electronic permittivity was typically 2% from the measured one, and at worst 35% too low."}, "notes": ["Those differ slightly, which adds to the error of any difference between the runs, and can by itself fail a check.", "The indices and the reflectance, at normal incidence, hold well below the gap and above the vibrations, and the polarisability is by Clausius and Mossotti's relation. A single permittivity is a mean over directions, and the single index and the reflectance follow from the mean electronic permittivity. The principal indices are listed lowest first, and the birefringence is their spread.", "Tensors have x along a and y in the plane of a and b, and a Born tensor is that of the atom at its site's listed position, with a row for each direction of the field. An element's sites are numbered in the structure's order.", "The remaining notes are on the crystal's structure and ground state.", "The gap in r²SCAN+rVV10 is typically 20 to 30% too narrow, by our tests."], "caution": "Some of these results are doubtful; see the notes after them.", "structure": {"cell": {"a": 12.459, "b": 3.781, "c": 9.109, "beta": 125.78}, "sites": [["Ga", "4i", 0.3789, 0, 0.6026], ["Se", "2a", 0, 0, 0], ["Se", "4i", 0.1797, 0, 0.6031], ["Se", "4i", 0.4145, 0, 0.115]], "relaxed_in": "r²SCAN+rVV10", "starting_structure": "a calculated one from the Open Quantum Materials Database"}, "values": {"electronic_permittivity": 8.77, "refractive_index": 2.96, "principal_refractive_indices": [2.397, 2.755, 3.602], "birefringence": 1.205, "reflectance_below_the_gap": 0.245, "electronic_polarisability_Å3_per_formula_unit": 30.0, "electronic_permittivity_tensor": [[6.22, 0, -0.81], [0, 13.0, 0], [-0.81, 0, 7.11]], "born_charges_e": [{"site": "Ga", "mean": 2.41, "tensor": [[1.4, 0, -0.11], [0, 2.91, 0], [1.05, 0, 2.93]]}, {"site": "Se1", "mean": 3.47, "tensor": [[1.39, 0, -1.17], [0, 9.05, 0], [-2.37, 0, -0.02]]}, {"site": "Se2", "mean": -1.7, "tensor": [[-1.24, 0, 0.12], [0, -2.54, 0], [-0.46, 0, -1.32]]}, {"site": "Se3", "mean": -2.45, "tensor": [[-0.86, 0, 0.57], [0, -4.89, 0], [0.6, 0, -1.6]]}]}, "ground_state": {"method": "r²SCAN+rVV10", "program": "dft", "energy_above_hull_meV_per_atom": 33, "magnetic_order": "none"}, "notes_on_the_results": {"notes": ["The field's k-mesh was a little too coarse. So HSE06's response is corrected by two thirds of the change that r²SCAN shows from that mesh to a converged one, since HSE06's electronic permittivity changed by about that share in our tests. Uncorrected, the mean electronic permittivity is 8.68.", "Light that passes straight through the layers has indices of 2.604 and 3.602, which differ by 0.998.", "Where the gap without exact exchange is narrow or closed, as it is here, HSE06's electronic permittivity can be far off.", "The structure's stability wasn't tested in HSE06. In r²SCAN+rVV10 a vibration at Γ is imaginary, at 67i cm⁻¹.", "The remaining notes are on the crystal's structure and ground state.", "An estimate puts this formula's other structure higher. It rests on a stored DFT result in the DFT code's r²SCAN+D4, shifted by a fit to the scale of the DFT code's r²SCAN+rVV10. Only the shift depends on a structure that a learned potential relaxed."]}, "run_times": {"this_property": ["HSE06 single point (7 atoms, 30 k-points): 22 s on 16 vCPUs (Intel Xeon).", "HSE06 DFPT permittivity and Born charges with their ground state (7 atoms, 30 k-points): 4.7 min on 16 vCPUs (AMD EPYC).", "HSE06 DFPT permittivity and Born charges with their ground state (7 atoms, 108 k-points): 17 min on 32 vCPUs (AMD EPYC).", "r²SCAN DFPT permittivity and Born charges with their ground state (7 atoms, 30 k-points): 1.8 min on 4 vCPUs (AMD EPYC).", "r²SCAN DFPT permittivity and Born charges with their ground state (7 atoms, 108 k-points): 1.8 min on 16 vCPUs (AMD EPYC).", "r²SCAN DFPT permittivity and Born charges with their ground state (7 atoms, 108 k-points, further k-points of its own for the field's response): 2.9 min on 16 vCPUs (Intel Xeon).", "Together these used 12 vCPU-hours."]}}